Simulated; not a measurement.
{"formula": "ZnSnP2", "space_group": "I-42d", "property": "the phonon spectrum, its stability, and the vibrational entropy and zero-point energy", "method": {"name": "harmonic phonons, starting from the crystal as relaxed in r²SCAN", "program": "dft", "settings": {"functional": "PBEsol"}, "run_in": "PBEsol", "as_run": ["The crystal was first relaxed again in that method, from 22.60 to 22.28 Å³ per atom.", "The LO–TO splitting is from Born charges and ε∞ found by perturbation theory with PBEsol."], "by_quantity": ["standard entropy: PBEsol, harmonic, at 298 K, on the crystal relaxed again in that", "heat capacity: PBEsol, harmonic, at constant volume, at 298 K, on the crystal relaxed again in that", "highest phonon at Γ without LO–TO splitting: PBEsol, harmonic, on the crystal relaxed again in that"], "in_general": "Force constants come from frozen waves, after relaxing the crystal again if the functional is another, and the LO–TO splitting from Born charges. Anharmonicity is left out, so a structure that heat keeps stable can have imaginary modes. Soft modes depend strongly on the cell, and therefore on the functional. Nine in ten simple crystals' entropies lie within 6% of measured ones (76 tests; CRC Handbook; Robie and Hemingway, 1995). The DFT code gives the forces and Born charges. Our own scripts find the force constants and frequencies at the calculated wavevectors. phonopy interpolates between them, and the scripts sum over its modes."}, "notes": ["Harmonic phonons with PBEsol, by frozen waves at 4 distinct wavevectors, interpolated by phonopy from a superlattice that is at least 11 Å across. The crystal was first relaxed again in that method, from 22.60 to 22.28 Å³ per atom. The LO–TO splitting is from Born charges and ε∞ found by perturbation theory with PBEsol.", "Dispersion: every mode's frequency in cm⁻¹ along three lines from Γ, in the reciprocal axes of the conventional cell, up to the wave that doubles the primitive cell. A point with * is interpolated. At ζ = 0 the modes have the field of a long wave along that line."], "values": {"has_no_imaginary_phonon_by_PBEsol": true, "lowest_optical_phonon_at_Γ_(negative_if_imaginary)_by_PBEsol_in_cm⁻¹": 80, "highest_phonon_at_Γ_without_the_LO_shift_by_PBEsol_in_cm⁻¹": 350, "lowest_phonon_among_the_waves_that_double_the_cell_(negative_if_imaginary)_by_PBEsol_in_cm⁻¹": 60, "most_imaginary_phonon_(negative_or_0_if_there_is_none)_by_PBEsol_in_cm⁻¹": 0, "top_of_the_phonon_spectrum_by_PBEsol_in_cm⁻¹": 353, "mean_phonon_frequency_by_PBEsol_in_cm⁻¹": 217, "ratio_of_the_lowest_phonon_gap's_upper_edge_to_its_lower_(1_if_there_is_no_gap)_by_PBEsol": 1.49, "zero-point_energy_by_PBEsol_in_meV_per_atom": 40.4, "vibrational_entropy_at_298_K_by_PBEsol_in_J/(K·mol_of_atoms)": 29.8, "harmonic_heat_capacity_at_298_K_by_PBEsol_in_J/(K·mol_of_atoms)": 22.3}, "structure": {"cell": {"a": 5.651, "c": 11.324}, "sites": [["Zn", "4a", 0, 0, 0], ["Sn", "4b", 0, 0, 0.5], ["P", "8d", 0.2283, 0.25, 0.125]], "relaxed_in": "r²SCAN", "starting_structure": "a calculated one from the Materials Project"}, "notes_on_the_results": {"notes": ["Structure in PBEsol: {\"group\": \"I-42d\", \"cell\": {\"a\": 5.622, \"c\": 11.278}, \"sites\": [[\"Zn\", \"4a\", 0, 0, 0], [\"Sn\", \"4b\", 0, 0, 0.5], [\"P\", \"8d\", 0.2255, 0.25, 0.125]]} Neighbours: Zn has 4 P at 2.36 Å [ZnP₄ tetrahedron]. Sn has 4 P at 2.52 Å [SnP₄ tetrahedron]. P has 2 Zn at 2.36 Å and 2 Sn at 2.52 Å. The shortest Zn–Sn distance is 3.98 Å, Zn–Zn 3.98 Å and Sn–Sn 3.98 Å.", "Stability: no mode is imaginary at the wavevectors that were calculated, and the interpolation finds none between them, though it can miss a weak instability to a uniform strain.", "At Γ the optical modes are at 80 (×2), 97, 101, 111 (×2), 174 (×2), 201, 299, 301, 315 (×2), 317, 324 (×2), 329 (×2), 330, 348 and 350 cm⁻¹. That is without the field of a longitudinal wave, which raises no mode above the highest. The whole spectrum's top is 353 cm⁻¹.", "On the zone's boundary, where a wave doubles the cell, the lowest mode at each point is 60 cm⁻¹ at q = (1/2, 1/2, 0), 67 cm⁻¹ at q = (0, 0, 1) and 67 cm⁻¹ at q = (1/2, 0, 1/2). The softest has 60% of its kinetic energy on Sn, 21% on P and 19% on Zn. Sn moves furthest. Here q is in the reciprocal axes of the conventional cell.", "Branches, with each element's share of their kinetic energy: 12 from 0 to 201 cm⁻¹ (43% Sn, 43% Zn, 14% P); 12 from 298 to 353 cm⁻¹ (86% P). The gap between them is 97 cm⁻¹ wide, and the frequency of its upper edge is 1.49 times that of its lower edge.", "The mean frequency is 217 cm⁻¹. By element it is 150 for Zn, 135 for Sn and 292 for P. At 298 K the root-mean-square displacement along one axis, averaged over all directions, is 0.104 Å for Zn, 0.092 Å for Sn and 0.092 Å for P.", "The zero-point energy is 40.4 meV per atom, and the vibrational free energy, with it, is −6 meV per atom at 298 K, −128 at 600 K and −347 at 1000 K. At 298 K the entropy is 29.8 and the heat capacity at constant volume 22.3 J/(K·mol of atoms), which is 90% of 3R. These leave out anharmonicity and thermal expansion.", "Along (ζ, 0, 0), ζ = 0: 0 (×3), 80 (×2), 97, 101, 111, 111, 174, 174, 201, 299, 301, 315, 317, 321, 324, 328, 329, 330, 344, 348, 350; ζ = 1/4*: 40, 49, 65, 84, 89, 91, 96, 110, 111, 171, 171, 190, 300, 303, 309, 316, 319, 320, 325, 327, 342, 344, 350, 352; ζ = 1/2*: 68, 75, 78, 79, 91, 101, 102, 113, 129, 157, 160, 178, 298, 309, 310, 318, 319, 320, 324, 326, 340, 347, 348, 353; ζ = 3/4*: 72, 75, 75, 84, 84, 85, 87, 95, 140, 141, 179, 189, 306, 315, 318, 320, 321, 322, 325, 326, 336, 341, 343, 345; ζ = 1: 67 (×2), 71 (×2), 81 (×2), 82 (×2), 136 (×2), 197 (×2), 314 (×2), 323 (×2), 323 (×2), 328 (×2), 329 (×2), 342 (×2).", "Along (ζ, ζ, 0), ζ = 0: as above; ζ = 1/8*: 25, 33, 52, 80, 89, 92, 95, 111, 111, 173, 174, 195, 300, 302, 312, 317, 318, 322, 327, 328, 340, 341, 349, 352; ζ = 1/4*: 46, 64, 77, 81, 84, 92, 98, 107, 108, 174, 176, 184, 299, 305, 309, 316, 317, 322, 326, 327, 338, 346, 350, 351; ζ = 3/8*: 60, 65, 70, 77, 78, 82, 89, 109, 133, 171, 182, 183, 300, 308, 314, 317, 317, 322, 325, 326, 337, 340, 346, 351; ζ = 1/2: 60 (×2), 63 (×2), 76 (×2), 103 (×2), 156 (×2), 186 (×2), 306 (×2), 315 (×2), 324 (×2), 325 (×2), 334 (×2), 348 (×2).", "Along (0, 0, ζ), ζ = 0: 0 (×3), 80 (×2), 98, 101, 111 (×2), 174 (×2), 201, 299, 301, 315 (×2), 324 (×2), 329 (×2), 330, 343, 348, 351; ζ = 1/4*: 21 (×2), 37, 80 (×2), 96, 98, 106 (×2), 179 (×2), 196, 302, 303, 315 (×2), 324 (×2), 329 (×2), 331, 343, 347, 349; ζ = 1/2*: 40 (×2), 71, 79 (×2), 91, 93, 95 (×2), 182, 187 (×2), 307, 308, 314 (×2), 324 (×2), 328 (×2), 333, 341, 345, 345; ζ = 3/4*: 57 (×2), 76 (×2), 84, 84, 86 (×2), 107, 162, 194 (×2), 314 (×2), 316, 317, 324 (×2), 328 (×2), 333, 336, 342, 343; ζ = 1: 67 (×2), 71 (×2), 81 (×2), 82 (×2), 136 (×2), 197 (×2), 314 (×2), 323 (×2), 323 (×2), 328 (×2), 329 (×2), 342 (×2)."]}, "run_times": {"this_calculation": ["PBEsol single point, 12 runs (8 atoms): from 4 s (75 k-points) to 40 s (288 k-points) on 4 vCPUs, summing to 3.6 min.", "PBEsol single point, 23 runs (16 atoms, 144 k-points): 11 to 35 s each on 16 vCPUs, summing to 7.3 min.", "PBEsol relaxation (8 atoms, 5×5×5 k-mesh, 4 steps): 11 s on 4 vCPUs (AMD EPYC).", "PBEsol single point with band energies, 2 runs (8 atoms, 147 k-points): 4 s (bands at 3 k-points) and 21 s (bands at 70 k-points) on 4 vCPUs.", "PBEsol DFPT permittivity and Born charges with their ground state (8 atoms, 200 k-points, 2,240-point non-uniform k-mesh for the field's response in a reduced basis): 8.3 min on 16 vCPUs (Intel Xeon).", "phonopy, phonon spectrum and thermal properties from given force constants (8 atoms): 2 s on 4 vCPUs (AMD EPYC).", "phonopy, phonon dispersion from given force constants (8 atoms): 1 s on 4 vCPUs (AMD EPYC).", "Together these used 4.4 vCPU-hours."]}}